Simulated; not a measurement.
{"formula": "Cu3SbS4", "space_group": "I-42m", "property": "orbital make-up of the electronic states", "method": {"name": "r²SCAN, with Löwdin's projections of the states", "program": "our DFT code", "known_error": "In our tests on 61 crystals, our DFT code and VASP agreed within 0.05 eV on a centre and 1 point on a share nine times in ten, but another choice of orbitals often changes a share by 10 to 60% of itself, and typically moves a centre by 0.1 eV, or by 0.3 for an early metal's d and 0.7 for a metal's p."}, "notes": ["Our DFT code projects the states on free atoms' orbitals, made orthogonal by Löwdin's method, and our own script averages over energy, so counts and shares are approximate.", "A shell's centre is the mean energy of the middle 80% of its filled states, over all its element's atoms, and its marks are the means around their 10% and 90% points. Its count includes its share of the bonds, so a formally empty shell has one too.", "Energies are from the Fermi level, and states are counted down to −12 eV, or −17 for Sb 5s, Sb 5p and S 3p. A shell may have gaps between its marks, so its centre is a mean and needn't be a level. Weight in a distant band can pull a mark far out, and the centre too.", "Densities of states are of both spins, and are converged to about 5%, except beside narrow peaks and in dips. Those at the Fermi level are averaged over about 0.1 eV, so beside a steep edge they take in its tail.", "The rest of the states lies in shells that aren't named, such as most elements' outer s, or in no orbital, as between the atoms. Most metals' empty p shells aren't projected on, so their neighbours' counts and shares take in part of that weight.", "These states are calculated without spin–orbit coupling, which would split Sb 5p.", "The remaining notes are on the crystal's structure and ground state.", "r²SCAN puts Cu's and Ag's filled d levels too high, so such a compound's gap is typically 0.6 to 1.1 eV too narrow, and can close."], "values": {"filled_shells": {"Cu 3d": {"electrons_per_atom": 9.7, "centre_eV": -2.3, "lower_mark_eV": -4.4, "upper_mark_eV": -1.1}, "Sb 5s": {"electrons_per_atom": 1.6, "centre_eV": -10.95, "lower_mark_eV": -15.4, "upper_mark_eV": -4.8}, "Sb 5p": {"electrons_per_atom": 2.5, "centre_eV": null, "lower_mark_eV": null, "upper_mark_eV": -1.8}, "S 3p": {"electrons_per_atom": 4.8, "centre_eV": -4.41, "lower_mark_eV": -6.6, "upper_mark_eV": -1.0}}, "states_at_the_fermi_level_per_eV_per_atom": 0.13, "mean_states_per_eV_per_atom_in_ranges_from_the_fermi_level": {"−1.5 to 0 eV": 0.76, "−0.3 to 0 eV": 0.22, "0 to 0.3 eV": 0.11, "0 to 1.5 eV": 0.17}, "shares_at_the_fermi_level_percent": {"S 3p": 52, "Cu 3d": 35, "Sb 5s": 7, "Sb 5p": 1, "the rest": 5}, "states_at_the_fermi_level_per_eV_per_atom_of_its_element": {"Cu 3d": 0.12, "Sb 5s": 0.076, "Sb 5p": 0.009, "S 3p": 0.13}}, "structure": {"cell": {"a": 5.371, "c": 10.741}, "sites": [["Cu", "2a", 0, 0, 0], ["Cu", "4d", 0, 0.5, 0.25], ["Sb", "2b", 0, 0, 0.5], ["S", "8i", 0.238, 0.238, 0.1317]], "relaxed_in": "r²SCAN", "starting_structure": "a measured one from the Crystallography Open Database"}, "ground_state": {"method": "r²SCAN", "program": "our DFT code", "energy_above_hull_meV_per_atom": 15, "magnetic_order": "none"}, "notes_on_the_results": {"notes": ["Part of Sb 5p lies far down, among the s bands, which pull its lower mark down to −14.2 eV, and can pull its centre too, which comes out at −6.52 eV, so neither is given as a value.", "Within 1.5 eV of the Fermi level the density of states, per eV and atom and averaged over about 0.1 eV, is highest (1.28) at −1.30 eV. It stays above half of that from −2.68 to −0.43 eV. Unaveraged, it is under 0.002, as in a gap or a very light band, from about +0.88 to +1.53 eV."]}, "run_times": {"this_property": ["Our DFT code, r²SCAN single point with density of states (8 atoms, 8×8×8 k-mesh, 14×14×14 k-mesh for the density of states): 20 s on 16 vCPUs (AMD EPYC)."]}}